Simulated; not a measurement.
{"formula": "Li2VHO2", "space_group": "P-3m1", "property": "magnetic ground state among collinear orders", "method": {"name": "r²SCAN", "program": "dft", "known_error": "On insulators without a U in our tests, it told rightly whether a magnet has a net moment or is an antiferromagnet in 124 of 135, missed measured ordered moments by 0.4 μB on average, and gave an order to 9 of 22 that really have none. Its competing phases and elements may have used any of our builds. Put on one zero, their energies agreed within 0.13 meV per atom in nine of ten, but about one magnetic run in fifty ended in another state."}, "notes": ["The moments are spins alone, and a site's is that within a sphere whose radius is about 0.4 of its atom's shortest bond."], "caution": "Some of these results are doubtful; see the notes after them.", "structure": {"cell": {"a": 2.883, "c": 7.195}, "sites": [["Li", "2d", "1/3", "2/3", 0.3377], ["V", "1a", 0, 0, 0], ["O", "2d", "1/3", "2/3", 0.842], ["H", "1b", 0, 0, 0.5]], "relaxed_in": "r²SCAN", "starting_structure": "a calculated one, made by putting other elements into a structure from the Materials Project or the Crystallography Open Database and relaxing it with the learned potential PET-OMat"}, "values": {"magnetic_order": "antiferromagnetic", "kind_of_order_is_decided_in_this_method": true, "net_moment_μB_per_formula_unit": 0.0, "site_moments_μB": {"V": [1.4, -1.4]}, "list_of_orders": [{"order": "the ground state's order (spins opposed in 2/3 of the V–V pairs at 2.91 Å, 2/3 at 5.04 Å and all at 7.16 Å)", "energy_meV_per_magnetic_atom": -56}, {"order": "spins opposed in 2/3 of the V–V pairs at 2.91 Å, 2/3 at 5.04 Å and half at 7.16 Å", "energy_meV_per_magnetic_atom": -56}, {"order": "spins opposed in 2/3 of the V–V pairs at 2.91 Å, 2/3 at 5.04 Å and none at 7.16 Å", "energy_meV_per_magnetic_atom": -56}, {"order": "spins opposed in 2/3 of the V–V pairs at 2.91 Å, 1/3 at 5.04 Å and all at 7.16 Å", "energy_meV_per_magnetic_atom": -46}, {"order": "parallel spins", "energy_meV_per_magnetic_atom": 0}]}, "ground_state": {"method": "r²SCAN", "program": "dft", "energy_above_hull_meV_per_atom": 27}, "notes_on_the_results": {"notes": ["By their coarse meshes of k-points, the list's energies can be several meV off.", "Spins are opposed in 2/3 of the V–V pairs at 2.88 Å. The spins form alternating (011) layers, 2.4 Å apart.", "This is the lowest state found from ten collinear starts. The list's distances and energies, per V, are from rougher runs with fewer k-points, on the structure relaxed from parallel spins. With the two compared states relaxed and with the full k-points, this state lies 79 meV per V below parallel spins. The list leaves out further states, from −46 up. In the list, the state at 0 is a metal.", "In its magnetic order, a distortion strains the crystal by up to 0.8% and shifts atoms by up to 0.02 Å, which is averaged out in the structure that is given. Before that averaging, V has 6 O (4 at 2.00 and 2 at 2.05 Å).", "Without a U, the gap in r²SCAN of a compound with moments on an open d shell can be several times too narrow."]}}